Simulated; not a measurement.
{"formula": "Ni13Zn3", "space_group": "Amm2", "property": "relaxed structure and formation energy", "method": {"name": "r²SCAN", "program": "dft", "known_error": "On magnetic metals in our tests, it missed measured formation enthalpies by 0.08 eV per atom and volumes by 2% on average. Its competing phases and elements may have used any of our builds. Put on one zero, their energies agreed within 0.13 meV per atom in nine of ten, but about one magnetic run in fifty ended in another state."}, "notes": ["A learned potential took the relaxation's first steps, and DFT finished it. No distortion of lower symmetry was looked for, except any that an order of spins or orbitals brings, so the crystal may be unstable against one.", "The hull is built from a list of measured and predicted phases of these elements, in the same method. Most of those were relaxed by a learned potential and then loosely by DFT, which in a few left the potential's cell as it was.", "In our tests the cohesive energies of 22 transition metals missed by 0.4 eV per atom on average, and a compound carries its elements' errors in proportion.", "The states at the Fermi level are averaged over about 0.1 eV.", "A label such as Ni1 counts that element's sites, in the structure's order.", "The formation energy is relative to ferromagnetic fcc Ni and hcp Zn.", "Our list of phases has no other structure of this formula, so none was compared.", "r²SCAN can give a metal moments that are too large, or that the real one lacks, and can choose the wrong order."], "structure": {"cell": {"a": 7.078, "b": 6.962, "c": 7.079}, "sites": [["Ni", "2a", 0, 0, 0], ["Ni", "2a", 0, 0, 0.4892], ["Ni", "2b", 0.5, 0, 0.003], ["Ni", "4c", 0.2473, 0, 0.2439], ["Ni", "4d", 0, 0.2463, 0.2463], ["Ni", "4e", 0.5, 0.2492, 0.2431], ["Ni", "8f", 0.247, 0.2486, 0.9962], ["Zn", "2b", 0.5, 0, 0.488], ["Zn", "4c", 0.2463, 0, 0.7486]], "relaxed_in": "r²SCAN", "before_relaxation": {"source": "a calculated one from the Alexandria database", "space_group": "Amm2", "cell": {"a": 7.121, "b": 7.086, "c": 7.165}, "sites": [["Ni", "2a", 0, 0, 0], ["Ni", "2a", 0, 0, 0.4906], ["Ni", "2b", 0.5, 0, 0.001], ["Ni", "4c", 0.2479, 0, 0.2435], ["Ni", "4d", 0, 0.2453, 0.246], ["Ni", "4e", 0.5, 0.2489, 0.2433], ["Ni", "8f", 0.2468, 0.2489, 0.9961], ["Zn", "2b", 0.5, 0, 0.4879], ["Zn", "4c", 0.2457, 0, 0.7489]]}}, "values": {"formation_energy_eV_per_atom": -0.067, "energy_above_hull_meV_per_atom": 29, "cohesive_energy_eV_per_atom": 4.12, "band_gap_eV": 0.0, "states_at_fermi_level_per_eV_per_atom": 1.02, "unenhanced_sommerfeld_coefficient_mJ_per_K2_per_mol_of_atoms": 2.42, "density_g_per_cm3": 9.13, "volume_Å3_per_atom": 10.9, "magnetic_order": "ferromagnetic", "kind_of_order_is_decided_in_this_method": true, "net_moment_μB_per_formula_unit": 7.25, "dimensions_of_bonding": 3, "is_polar": true, "nearest_neighbours_Å": {"Ni–Ni": 2.43, "Ni–Zn": 2.45}, "neighbours": {"Ni1, Ni2, Ni3 and Ni5": "10 Ni at 2.43 to 2.54 Å and 2 Zn at 2.48 to 2.54 Å [cuboctahedron]", "Ni4": "11 Ni at 2.45 to 2.50 Å and 1 Zn at 2.49 Å [cuboctahedron]", "Ni6": "8 Ni at 2.43 to 2.54 Å and 4 Zn (1 at 2.45 and 3 at 2.51 Å) [cuboctahedron]", "Ni7": "9 Ni at 2.46 to 2.53 Å and 3 Zn (1 at 2.46 and 2 at 2.50 Å) [cuboctahedron]", "Zn1": "10 Ni at 2.45 to 2.51 Å and 2 Zn at 2.57 Å [cuboctahedron]", "Zn2": "11 Ni at 2.46 to 2.54 Å and 1 Zn at 2.57 Å [cuboctahedron]"}, "lowest_mixture_of_other_formulas": [{"formula": "Ni", "share_of_atoms": 0.625}, {"formula": "NiZn", "space_group": "P4/mmm", "share_of_atoms": 0.375, "formation_energy_eV_per_atom": -0.254, "structure_is_from": "the Materials Project"}], "energy_above_that_mixture_meV_per_atom": 29}, "notes_on_the_results": {"notes": ["The relaxed crystal is itself among the listed phases, one from Alexandria."]}, "run_times": {"relaxation_and_ground_state": ["The learned potential PET-OMat, first guess at the structure, which DFT may not use (16 atoms): 7 s on 4 vCPUs (AMD EPYC).", "r²SCAN single point, 2 runs (16 atoms): 30 s (192 k-points, light settings) and 67 s (72 k-points, spin-polarised) on 4 vCPUs (AMD EPYC).", "r²SCAN single point, 14 runs (16 atoms): from 15 s (192 k-points, spin-polarised, light settings) to 48 s (500 k-points, spin-polarised) on 16 vCPUs (AMD EPYC), summing to 5.3 min.", "r²SCAN relaxation, 4 runs (16 atoms): from 22 s (216 k-points, 6 steps) to 55 s (500 k-points, spin-polarised, 4 steps) on 16 vCPUs (AMD EPYC), summing to 2.3 min.", "r²SCAN single point with band energies (16 atoms, 500 k-points, bands at 215 k-points, spin-polarised): 96 s on 16 vCPUs (AMD EPYC).", "Together these used 2.6 vCPU-hours."]}}